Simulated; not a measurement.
{"material": "amorphous La₃₄Nb₃₃Ti₃₃ oxide", "family": "optical oxide films and glasses", "design": {"base": "Ti", "second": "Nb", "second_percent": 33, "third": "La", "third_percent": 34, "fourth": null, "fourth_percent": 0}, "nominal_atomic_percent": {"La": 11.35, "Nb": 11.02, "O": 66.61, "Ti": 11.02}, "method": "One cell of this glass, which learned potentials quenched from the melt and DFT then relaxed. One cell's values scatter about the glass's. Springs kept the hot anions from pairing. So fast a quench leaves more disorder than a real glass has, and the composition may really crystallise or unmix. VASP then calculated the cells in r²SCAN+rVV10 at one k-point, without spin. A cell counts as relaxed if no force is over 0.15 eV/Å. A learned potential proposes how the ions follow a strain or a field, and directions in which it slides are pinned. That can leave one cell's modulus a fifth too high. The moduli are Voigt's averages, an upper bound. Neighbours are counted within 1.32 times the cation's usual distance to its three nearest anions, and their means are over the cations. The mean bond length averages each kind of bond's median. The formation energy is from the elements' crystals and molecules, whose runs had their own cutoff and k-meshes, with no correction. The electrons' responses are plain r²SCAN's. The spectrum is of independent electrons on a finer mesh, with the empty bands raised by HSE06's shift. Tauc's line is fitted where α is 30,000 to 200,000 per cm, and no gap is given where it ends well below the cells' lowest transitions. The index is at 633 nm, from ε∞ in a finite field, with that spectrum's dispersion.", "check_against_measurements": {"summary": "Against measurements on dense films and bulk glasses of oxides and oxynitrides, this method's mean error, and its root-mean-square error in a change, were: density 1% low and 5% (45 cases); Young's modulus 18% low and 21% (29 cases); index 1% high and 3% (34 cases); dielectric constant κ 3% low and 37% (76 cases); Tauc gap 13% low and 23% (31 cases, and 1 with no value). Over amorphous materials of all sorts, they were 1% high and 2% for 50 bond lengths, and 1% high and 13% for 53 coordination numbers. No formation energy or thermal conductivity was compared.", "properties": {"density": {"bar": "met", "least_change_taken_as_resolved": "12%"}, "Young's modulus": {"bar": "missed, with an error in a change of 21% (23% among films), against a bar of 11% and 64% for predicting no change", "least_change_taken_as_resolved": "26%"}, "refractive index": {"bar": "missed, with an error in a change of 4.1% among films, against a bar of 3.5% and 19% for predicting no change", "least_change_taken_as_resolved": "7%"}, "dielectric constant κ": {"bar": "missed, with an error in a change of 37% (45% among films), against a bar of 15% and 90% for predicting no change", "least_change_taken_as_resolved": "57%"}, "Tauc gap": {"bar": "missed, with an error in a change of 23%, against a bar of 9% and 39% for predicting no change", "least_change_taken_as_resolved": "26%"}, "mean bond length": {"bar": "missed, with an error in a change of 2.7% among films, against a bar of 2% and 22% for predicting no change", "least_change_taken_as_resolved": "4%"}, "mean coordination number": {"bar": "missed, with an error in a change of 13% (15% among films), against a bar of 10% and 69% for predicting no change", "least_change_taken_as_resolved": "17%"}}}, "known_limit": "In the comparison with measurements, five of nine films with much La or Zr had a calculated κ of 1.6 to 1.8 times the measured one, though two of LaLuO₃ had a third too little. So a rise in κ that comes from adding either may not be real.", "atoms_in_the_cell": {"La": 11, "Nb": 11, "O": 66, "Ti": 11}, "density_g_per_cm3": 5.267, "youngs_modulus_gpa": 93.934, "mean_coordination": 6.485, "mean_bond_length_angstrom": 2.191, "formation_energy_ev_per_atom": -3.373, "static_dielectric_constant": 27.381, "refractive_index": 2.224, "tauc_gap_ev": 4.221, "bulk_modulus_gpa": 82.881, "shear_modulus_gpa": 35.822, "electronic_dielectric_constant": 4.725, "hse06_gap_between_levels_at_gamma_ev": 4.233, "failures": [], "structure_from_the_learned_potential": {"cubic_cell_side_angstrom": 10.943, "positions_angstrom": {"La": [[8.978, 1.79, 5.838], [4.419, 8.298, 9.657], [3.263, 4.908, 8.34], [8.319, 8.723, 1.918], [4.531, 2.692, 1.466], [5.15, 2.742, 5.476], [2.832, 7.266, 5.136], [9.759, 10.901, 9.436], [9.922, 4.644, 1.204], [6.926, 3.365, 9.074], [8.714, 8.668, 6.434]], "Nb": [[3.464, 1.563, 9.468], [1.066, 8.735, 0.57], [1.836, 3.72, 4.041], [1.388, 1.838, 7.124], [0.823, 1.562, 1.274], [8.272, 6.696, 9.761], [0.039, 9.836, 3.844], [10.03, 4.607, 8.091], [7.636, 1.121, 2.687], [2.864, 6.094, 1.291], [0.743, 7.804, 8.456]], "O": [[3.619, 7.047, 2.792], [10.641, 1.195, 7.465], [3.222, 6.054, 10.367], [10.636, 8.706, 10.264], [1.748, 6.67, 7.344], [5.443, 9.253, 0.63], [4.413, 3.21, 9.844], [6.521, 6.613, 10.553], [10.357, 6.473, 8.906], [1.113, 10.597, 0.595], [3.044, 8.348, 0.901], [4.939, 6.41, 5.468], [6.493, 1.85, 7.172], [4.827, 5.05, 1.16], [2.304, 0.545, 6.078], [7.636, 5.624, 8.181], [10.849, 9.098, 7.532], [8.918, 3.18, 7.747], [6.107, 9.882, 9.24], [5.91, 9.963, 6.472], [4.446, 0.3, 4.874], [3.539, 10.444, 2.508], [9.125, 4.594, 9.911], [7.547, 4.423, 1.379], [1.72, 0.98, 8.94], [5.415, 4.294, 7.3], [4.541, 0.714, 10.751], [10.35, 1.861, 0.186], [10.301, 7.903, 4.62], [10.838, 8.816, 2.166], [0.512, 3.052, 2.422], [6.102, 2.751, 3.241], [0.906, 0.478, 3.097], [8.947, 6.78, 0.626], [3.124, 2.662, 7.665], [7.201, 0.792, 4.65], [8.762, 2.591, 3.215], [0.747, 3.806, 8.128], [0.792, 2.782, 5.387], [3.001, 2.124, 3.519], [1.046, 6.606, 1.052], [7.368, 6.778, 5.73], [6.301, 10.49, 2.652], [3.338, 8.857, 6.924], [8.362, 10.772, 7.425], [2.599, 4.479, 2.238], [9.96, 10.49, 5.19], [2.036, 8.555, 9.591], [9.142, 5.352, 3.434], [7.328, 1.084, 9.496], [2.345, 2.145, 0.352], [4.339, 0.389, 8.137], [8.301, 8.255, 8.858], [6.349, 5.496, 3.42], [0.968, 5.527, 4.181], [4.982, 6.719, 8.094], [8.131, 10.146, 0.177], [9.097, 10.873, 2.685], [3.153, 4.303, 5.158], [9.976, 5.484, 6.362], [4.858, 8.702, 4.164], [7.44, 8.822, 4.341], [1.798, 9.447, 4.418], [7.416, 3.746, 5.316], [6.233, 7.577, 2.301], [6.813, 1.531, 1.021]], "Ti": [[10.237, 6.073, 4.664], [6.153, 10.159, 4.491], [7.528, 4.052, 3.592], [6.643, 0.183, 7.911], [6.133, 5.94, 6.988], [2.77, 0.26, 3.882], [3.974, 10.415, 6.599], [6.183, 7.159, 4.309], [4.518, 8.805, 2.156], [6.385, 5.813, 1.398], [6.451, 10.801, 10.835]]}}, "structure_relaxed_by_dft": {"cubic_cell_side_angstrom": 10.922, "positions_angstrom": {"La": [[8.985, 1.788, 5.82], [4.401, 8.306, 9.606], [3.269, 4.896, 8.301], [8.291, 8.702, 1.938], [4.53, 2.699, 1.467], [5.12, 2.735, 5.465], [2.802, 7.255, 5.109], [9.779, 10.871, 9.446], [9.902, 4.626, 1.216], [6.906, 3.354, 9.08], [8.688, 8.664, 6.416]], "Nb": [[3.46, 1.553, 9.466], [1.053, 8.705, 0.558], [1.839, 3.712, 4.035], [1.387, 1.837, 7.112], [0.803, 1.555, 1.263], [8.271, 6.682, 9.742], [0.032, 9.83, 3.829], [10.015, 4.594, 8.072], [7.638, 1.127, 2.678], [2.85, 6.084, 1.283], [0.755, 7.787, 8.427]], "O": [[3.609, 7.036, 2.787], [10.627, 1.19, 7.46], [3.178, 6.056, 10.328], [10.609, 8.629, 10.223], [1.758, 6.64, 7.32], [5.424, 9.246, 0.625], [4.421, 3.196, 9.839], [6.502, 6.602, 10.521], [10.344, 6.448, 8.873], [1.017, 10.58, 0.567], [3.011, 8.332, 0.901], [4.919, 6.398, 5.461], [6.422, 1.834, 7.17], [4.798, 5.062, 1.145], [2.312, 0.54, 6.056], [7.625, 5.613, 8.169], [10.848, 9.071, 7.487], [8.893, 3.167, 7.739], [6.131, 9.85, 9.232], [5.92, 9.939, 6.46], [4.454, 0.292, 4.865], [3.559, 10.439, 2.495], [9.112, 4.6, 9.898], [7.51, 4.404, 1.355], [1.705, 0.992, 8.933], [5.401, 4.286, 7.291], [4.55, 0.715, 10.75], [10.311, 1.894, 0.178], [10.292, 7.897, 4.619], [10.819, 8.791, 2.169], [0.52, 3.044, 2.42], [6.106, 2.734, 3.241], [0.924, 0.489, 3.085], [8.906, 6.774, 0.648], [3.149, 2.613, 7.647], [7.203, 0.783, 4.643], [8.758, 2.606, 3.21], [0.756, 3.776, 8.089], [0.778, 2.768, 5.374], [3.015, 2.136, 3.543], [1.018, 6.575, 1.051], [7.35, 6.766, 5.719], [6.325, 10.468, 2.634], [3.333, 8.822, 6.903], [8.364, 10.767, 7.419], [2.595, 4.473, 2.251], [9.931, 10.481, 5.179], [2.027, 8.583, 9.567], [9.114, 5.353, 3.421], [7.319, 1.086, 9.487], [2.346, 2.122, 0.355], [4.301, 0.31, 8.177], [8.308, 8.235, 8.825], [6.337, 5.487, 3.406], [0.953, 5.52, 4.165], [4.984, 6.707, 8.082], [8.131, 10.135, 0.202], [9.125, 10.874, 2.687], [3.13, 4.311, 5.186], [9.947, 5.465, 6.346], [4.844, 8.69, 4.153], [7.419, 8.797, 4.326], [1.811, 9.447, 4.392], [7.398, 3.753, 5.319], [6.2, 7.57, 2.287], [6.812, 1.541, 1.019]], "Ti": [[10.211, 6.068, 4.652], [6.141, 10.147, 4.485], [7.51, 4.048, 3.594], [6.648, 0.181, 7.905], [6.129, 5.927, 6.973], [2.768, 0.254, 3.882], [3.966, 10.39, 6.596], [6.155, 7.143, 4.3], [4.504, 8.796, 2.148], [6.368, 5.816, 1.377], [6.448, 10.783, 10.821]]}}, "run_times": ["melt and quench on the learned potential PET-MAD-S 1.6 (with VASP's single points, to correct its pressure), 6 runs (98 to 99 atoms): 7,803 to 8,325 s each on 4 vCPUs (AMD EPYC).", "r²SCAN+rVV10 relaxation in VASP, 6 runs (98 to 99 atoms): 557 to 2,413 s each on 16 vCPUs (AMD EPYC, Intel Xeon).", "r²SCAN response to a field in VASP, 4 runs (99 atoms): 2,609 to 4,081 s each on 16 vCPUs (AMD EPYC, Intel Xeon).", "r²SCAN+rVV10 force constants in VASP, 4 runs (99 atoms): 1,014 to 1,453 s each on 16 vCPUs (AMD EPYC).", "r²SCAN+rVV10 elastic constants in VASP, 6 runs (98 to 99 atoms): 1,638 to 3,488 s each on 16 vCPUs (AMD EPYC, Intel Xeon).", "HSE06 levels in VASP, 4 runs (99 atoms): 336 to 508 s each on 16 vCPUs (AMD EPYC, Intel Xeon).", "r²SCAN optical spectrum in VASP, 4 runs (99 atoms): 739 to 1,395 s each on 16 vCPUs (AMD EPYC, Intel Xeon)."]}